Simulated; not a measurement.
{"formula": "Na4TiO4", "space_group": "P-1", "property": "Seebeck coefficient against doping and temperature", "of": {"carriers": "holes"}, "method": {"name": "Boltzmann equation at a constant relaxation time, on HSE06's bands with spin–orbit coupling, as our own script fitted them to its levels and r²SCAN's", "program": "The DFT code and BoltzTraP2 26.3.1", "known_error": "In our only tests with gaps over 1 eV in r²SCAN, on three oxides and TiCoSb, whose gaps reach 2.2 eV, it fell short of all 14 measured coefficients, typically by a third. Our checks add no k-points between the lines that a note describes, so a value can occasionally be off by several times what they show, above all where many bands cross near an edge, as in a supercell."}, "notes": ["Each mass is that of one parabolic band with as many holes and the same conductivity or Seebeck coefficient.", "The values without an axis are for grains of all orientations side by side. In so low a symmetry the axes are the conductivity's principal ones, which are found anew at each doping and temperature.", "While one sign of carrier conducts, the coefficient depends on how the relaxation time changes with energy, and not on its length. The second set of values has scattering in proportion to the density of states, which in doped crystals missed measurements by more, nearly always falling short, and sometimes had the wrong sign.", "Doping only moves the Fermi level in the static crystal's bands, which is crude at 10²¹ per cm³. Phonon drag and polarons are left out, and whether the crystal can be so doped or so heated isn't calculated.", "The remaining notes are on the crystal's structure and ground state.", "In a wide-gap oxide of Ti, V, Nb, Ta, Mo or W, the gap in r²SCAN is typically 0 to 15% below the measured edge of absorption, by our tests."], "caution": "Some of these results are doubtful; see the notes after them.", "values": {"net_doping_per_cm3": [1e+18, 1e+19, 1e+20, 1e+21], "seebeck_coefficient_microvolt_per_K": {"300 K": [809, 611, 413, 216], "600 K": [883, 685, 486, 290], "900 K": [919, 721, 523, 325]}, "seebeck_coefficient_with_scattering_by_density_of_states_microvolt_per_K": {"300 K": [796, 598, 400, 210], "600 K": [872, 673, 475, 278], "900 K": [918, 720, 521, 324]}, "seebeck_coefficient_by_axis_microvolt_per_K": {"best conducting": {"300 K": [827, 629, 431, 234], "600 K": [903, 705, 506, 310], "900 K": [933, 735, 536, 338]}, "second": {"300 K": [800, 601, 403, 206], "600 K": [864, 666, 468, 270], "900 K": [905, 707, 508, 311]}, "third": {"300 K": [795, 596, 398, 201], "600 K": [868, 669, 471, 274], "900 K": [906, 708, 509, 312]}}, "conductivity_over_relaxation_time_1e18_per_ohm_m_s": {"300 K": [0.0014, 0.014, 0.14, 1.3], "600 K": [0.00096, 0.0096, 0.095, 0.92], "900 K": [0.00079, 0.0079, 0.078, 0.77]}, "conductivity_over_relaxation_time_by_axis_1e18_per_ohm_m_s": {"best conducting": {"300 K": [0.0017, 0.017, 0.16, 1.6], "600 K": [0.0013, 0.013, 0.13, 1.3], "900 K": [0.0012, 0.012, 0.12, 1.2]}, "second": {"300 K": [0.0013, 0.013, 0.13, 1.2], "600 K": [0.00082, 0.0082, 0.082, 0.78], "900 K": [0.00062, 0.0062, 0.062, 0.6]}, "third": {"300 K": [0.0012, 0.012, 0.12, 1.1], "600 K": [0.00072, 0.0072, 0.072, 0.69], "900 K": [0.00056, 0.0055, 0.055, 0.54]}}, "fermi_level_below_the_valence_band_top_eV": {"300 K": [-0.2, -0.14, -0.08, -0.01], "600 K": [-0.44, -0.32, -0.2, -0.08], "900 K": [-0.7, -0.52, -0.34, -0.16]}, "conductivity_mass_in_electron_masses": {"300 K": [20, 20, 20, 22], "600 K": [29, 29, 30, 31], "900 K": [36, 36, 36, 37]}, "seebeck_mass_in_electron_masses": {"300 K": [12, 12, 11, 11], "600 K": [10, 10, 10, 10], "900 K": [9.0, 9.0, 9.0, 8.9]}, "highest_power_factor_over_relaxation_time_1e10_W_per_m_K2_s": {"300 K": 6.0, "600 K": 7.7, "900 K": 8.1}, "doping_at_that_power_factor_per_cm3": {"300 K": 1e+21, "600 K": 1e+21, "900 K": 1e+21}, "seebeck_coefficient_at_that_power_factor_microvolt_per_K": {"300 K": 216, "600 K": 290, "900 K": 325}, "gap_of_these_bands_eV": 4.95}, "structure": {"cell": {"a": 5.728, "b": 5.74, "c": 8.65, "alpha": 81.75, "beta": 71.49, "gamma": 68.33}, "sites": [["Na", "2i", 0.0207, 0.266, 0.4351], ["Na", "2i", 0.1098, 0.7266, 0.1845], ["Na", "2i", 0.2583, 0.2424, 0.0114], ["Na", "2i", 0.4444, 0.2428, 0.6013], ["Ti", "2i", 0.342, 0.72, 0.7579], ["O", "2i", 0.1358, 0.5259, 0.8046], ["O", "2i", 0.2055, 0.9759, 0.6232], ["O", "2i", 0.3336, 0.4719, 0.3643], ["O", "2i", 0.3501, 0.842, 0.9374]], "relaxed_in": "r²SCAN", "starting_structure": "a calculated one from the Materials Project"}, "ground_state": {"method": "r²SCAN", "program": "dft", "energy_above_hull_meV_per_atom": 0, "magnetic_order": "none"}, "notes_on_the_results": {"notes": ["The holes are so heavy that they may hop rather than move in bands, which the calculation assumes.", "The bands are r²SCAN's, corrected by a fit to HSE06's own levels at 40 k-points. Near the edges the fit misses a point that is left out of it by about 1 meV, on average.", "The bands have a gap of 4.95 eV, against a gap of 3.98 eV in r²SCAN with spin–orbit coupling.", "Within 0.3 eV of their top, the valence bands have maxima at the zone-boundary point k = (0, 0.5, 0.5) (one valley), at a point near k = (0.47, 0.58, 0.23) (2 valleys), at the zone-boundary point k = (0.5, 0.5, 0) (one valley, 0.05 eV lower), at Γ (one valley, 0.12 eV lower) and further off at other points. Here k is in the reciprocal axes of the conventional cell. Valleys with a barrier of under 15 meV between them count as one. Where two bands cross, the interpolation can make the crossing look like a valley.", "The sums count the calculated bands' states within 1.2 eV of the band edges, with BoltzTraP2's limit on the Fermi function's argument (fd._FD_XMAX) set to 60. For the second set, our script finds the mean squared velocity at each energy in bins of 0.005 meV, on up to eight randomly shifted k-meshes.", "BoltzTraP2 interpolated the bands from 706 k-points that symmetry leaves distinct, and misses further points near the edges by about 2 meV. The crystal's lattice planes lie up to 8.2 Å apart, so each k-point near a band edge was put on a line of 16 across the zone, at right angles to those planes. As a check, the sums were repeated with lines of half as many, and with a Fourier series that is smoother from one line to the next, each time with other random shifts. That changes the given tables of Seebeck coefficients and conductivities by 5% or less, with a coefficient's size taken as at least 86 μV/K and at most 500.", "The highest power factor is sought among the dopings of 10¹⁷ to 10²¹ per cm³ that give the coefficient the carriers' own sign, and leave the Fermi level within 0.5 eV of the gap. At 300, 600 and 900 K it is still rising at one of those limits.", "The remaining notes are on the crystal's structure and ground state.", "Learned potentials relaxed some other structures of this formula and put them higher, and DFT didn't calculate them, so one may still be lower."]}, "run_times": {"this_property": ["r²SCAN+SOC single point with band energies, 6 runs (18 atoms, 40 k-points): from 13 s (bands at 10 k-points) to 34 s (bands at 85 k-points) on 16 vCPUs, summing to 2.0 min.", "Gaussian-process model of a hybrid's correction to the bands, 3 runs: 2 s each on 4 vCPUs (Intel Xeon), summing to 6 s.", "HSE06+SOC single point with band energies, 2 runs (18 atoms, 18 k-points, light settings): 1.7 min (bands at 18 k-points) and 1.9 min (bands at 12 k-points) on 16 vCPUs.", "r²SCAN+SOC single point with band energies, 5 runs (18 atoms, 40 k-points, bands at 103 k-points): 24 to 78 s each on 16 vCPUs (Intel Xeon), summing to 3.8 min.", "BoltzTraP2, band interpolation and Boltzmann transport, 3 runs (18 atoms, 14 bands): from 23 s (430 irreducible k-points) to 38 s (706 irreducible k-points) on 4 vCPUs (AMD EPYC), summing to 85 s.", "BoltzTraP2, band interpolation and search for valleys (18 atoms, 14 bands, 197 irreducible k-points): 6 s on 4 vCPUs (AMD EPYC).", "Together these used 2.6 vCPU-hours."]}}